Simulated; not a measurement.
{"material": "amorphous SiO₂/largely crystalline HfO₂ with an oxide layer of 50% Ce and 50% Y", "family": "dipole layers between amorphous silica and largely crystalline hafnia", "design": {"dopant": "Y", "codopant": "Ce", "share": 50}, "added_cations_1e14_per_cm2": {"Ce": 3.63, "Y": 3.63}, "method": "Learned potentials made this structure. NEP89 quenched the two films, and PET-MAD relaxed them, and then, with every mass set to 25 u, melted the middle of the stack at 5000 K, held it at 3200 K for 4.5 ps, cooled it to 1400 K in 9 ps and then to 100 K, and relaxed it. r²SCAN at 500 eV (PAW, Γ point, dipole correction) then relaxed it for up to 12 steps, towards 0.12 eV/Å. Atoms tagged 0 stayed where the potentials put them, and those tagged 2 moved as one body. The undoped stacks' and crystalline oxides' values were calculated beforehand in the DFT code, with the same PAW files. A threshold shift is the vacuum step of a blank, which is the same stack with a layer of HfO₂, less this stack's.", "check_against_measurements": "This method missed its check: for six elements, differences between mean shifts were 0.32 V off, where 0.25 was allowed and predicting no change gives 0.44. That supports a large change's direction, and not its size. The other quantities are unchecked. No measured shift was compared for Ce. Measured with Y alone, in other stacks: −0.14 V for 0.1 nm of its oxide, and −0.22 V for 0.7 nm (Zheng et al., IEEE Transactions on Electron Devices, 2022).", "limits": "There is no silicon channel, gate metal or fixed charge, and the layer was put at the interface by hand. The potentials have no explicit long-range electrostatics. PET-MAD's energies favour large dipoles more than r²SCAN's do, so it probably exaggerates differences between layers. The slab's free faces can set its gap. The melt's height is fixed by an assumed volume for each oxide, which the added thickness mostly repeats.", "note": "This is one small glass. Its step scatters from glass to glass by 0.6 to 1.2 V, depending on the layer, so only the mean of many is a prediction. A state's shares are as the DFT code divides it among the atoms, and another division would give other shares.", "zero_of_the_shifts": "The blank only adds HfO₂ to HfO₂, which should shift nothing, yet its vacuum step lies 0.26 ± 0.05 V from that of the stack with no layer, for an unknown cause. So the zero of these shifts is unsure by about that much, and those from the blank were mostly more negative than the measured ones.", "threshold_shift_of_all_cells_V": {"mean": -0.413, "standard_error": 0.062, "cells": 125, "mean_from_the_stack_with_no_layer": -0.145}, "r2SCAN": {"vacuum_step_hafnia_less_silica_eV": 0.34, "slab_gap_eV": 0.848, "highest_filled_state_shares": {"O": 0.96, "Si": 0.0, "Hf": 0.04, "Y": 0.0, "Ce": 0.0}, "lowest_empty_state_shares": {"O": 0.03, "Si": 0.0, "Hf": 0.0, "Y": 0.0, "Ce": 0.96}, "threshold_shift_V": -1.347, "largest_force_left_eV_per_angstrom": 0.093, "dopants": {"Ce": {"effective_coordination_number": 4.68, "oxygen_bond_angstrom": 2.201, "share_of_its_oxygens_on_Si": 0.12, "share_of_its_oxygens_on_Hf": 0.76}, "Y": {"effective_coordination_number": 5.43, "oxygen_bond_angstrom": 2.252, "share_of_its_oxygens_on_Si": 0.28, "share_of_its_oxygens_on_Hf": 0.72}}, "Si_O_Si_bridges": 44, "oxygens_on_one_Si": 8, "O_O_bonds": 0}, "structure_from_the_learned_potentials": {"cell_angstrom": [10.5, 10.5, 29.0], "elements": "O Si O Si O O O O O O Si O Si O O O O Si O Si O O O Si O O Si O O O O Si Si Si O O Si O Si O O O O O O O Si Si Si O Si O Si Si O Si O O O O Si O Si Si O O O O O O Si O O Hf O O Hf Hf Hf Hf O Hf O O Hf O Hf Hf Hf Hf O Hf O O O Hf O O Hf Hf O O O O O O O O O O O Hf Hf O O O O O Hf O Hf Hf O Hf Hf O O O Hf O O O O O O O Hf O O O O O O O O O Y O Ce O O O O Y O O O O Y Ce Ce O O Y O Ce", "tags": "0111001110100100101001000110011000001110001100011101000001111011111110112112122221121222211112211221122221221212112122212112111222211211111212111111111111111111111111", "positions_angstrom": [[3.092, 1.121, 7.415], [1.847, 1.276, 12.825], [5.126, 5.941, 9.869], [5.902, 8.789, 12.85], [2.183, 6.984, 5.624], [3.866, 6.94, 7.665], [1.821, 2.453, 9.227], [0.138, 7.107, 10.325], [4.496, 10.049, 10.069], [9.058, 6.115, 8.333], [2.957, 9.889, 10.56], [5.565, 9.463, 7.257], [1.804, 0.98, 8.381], [0.288, 4.596, 9.404], [3.583, 2.873, 5.601], [0.832, 9.074, 6.263], [9.109, 1.615, 10.306], [8.568, 6.41, 6.823], [1.932, 10.237, 9.357], [7.041, 9.083, 7.818], [3.903, 4.361, 7.898], [0.5, 2.014, 12.239], [1.005, 6.893, 7.936], [4.42, 4.039, 6.384], [9.868, 6.897, 5.934], [6.913, 9.054, 9.422], [6.12, 10.253, 10.21], [9.535, 0.22, 5.254], [8.294, 2.97, 7.884], [2.952, 2.14, 13.607], [4.764, 9.518, 13.76], [8.001, 0.454, 5.787], [0.483, 0.132, 5.989], [3.167, 1.306, 5.81], [6.786, 10.088, 5.049], [8.024, 4.979, 6.2], [2.488, 5.035, 12.503], [8.622, 3.106, 12.409], [7.138, 3.648, 11.736], [7.524, 7.674, 7.065], [7.779, 2.079, 5.609], [0.487, 0.898, 7.436], [5.44, 7.557, 11.899], [6.675, 5.199, 12.004], [7.997, 10.326, 7.316], [5.934, 3.531, 6.591], [3.774, 6.914, 6.02], [7.897, 2.284, 9.366], [1.719, 3.965, 9.855], [2.748, 0.52, 11.706], [7.532, 3.424, 6.532], [4.952, 3.083, 14.939], [3.947, 5.738, 8.771], [5.308, 9.598, 5.66], [4.627, 8.132, 5.309], [0.841, 7.464, 6.412], [4.285, 0.281, 5.242], [6.688, 1.143, 9.53], [6.379, 10.04, 11.816], [2.449, 8.436, 11.045], [9.412, 1.682, 11.925], [4.343, 5.45, 5.556], [0.021, 6.167, 9.02], [5.327, 5.998, 11.502], [7.423, 3.617, 10.142], [1.614, 6.387, 12.365], [1.976, 3.883, 11.465], [2.619, 5.352, 9.62], [9.132, 0.455, 12.933], [1.712, 0.873, 5.178], [1.075, 7.657, 11.528], [6.059, 2.582, 12.136], [3.738, 3.229, 21.944], [9.55, 8.934, 17.417], [7.339, 4.86, 20.277], [8.938, 8.476, 23.899], [3.068, 3.269, 15.416], [10.235, 3.225, 23.527], [2.324, 8.477, 22.426], [4.987, 3.225, 23.528], [6.458, 10.225, 22.136], [10.308, 1.872, 17.365], [10.164, 5.694, 15.115], [8.987, 6.724, 21.941], [0.836, 10.04, 19.939], [8.938, 1.478, 23.898], [10.235, 6.724, 23.526], [10.236, 10.224, 23.528], [7.572, 1.475, 22.423], [4.895, 5.921, 17.451], [6.687, 1.715, 18.028], [6.463, 3.153, 19.45], [1.391, 2.797, 18.472], [8.987, 10.224, 21.941], [3.689, 8.478, 23.902], [1.218, 6.746, 19.362], [2.962, 6.797, 18.207], [3.688, 4.982, 23.903], [2.322, 4.978, 22.427], [3.878, 8.634, 18.769], [6.182, 4.427, 17.75], [0.879, 4.975, 23.949], [3.688, 1.478, 23.901], [8.938, 4.977, 23.899], [1.21, 6.727, 22.138], [7.019, 8.291, 13.898], [8.988, 3.225, 21.94], [6.132, 8.474, 23.947], [9.355, 2.962, 18.722], [6.46, 3.225, 22.138], [2.131, 4.619, 14.03], [4.986, 10.224, 23.528], [3.147, 1.659, 18.775], [10.216, 8.306, 19.492], [6.131, 1.475, 23.949], [0.953, 2.875, 15.823], [1.209, 3.225, 22.139], [1.21, 10.227, 22.139], [7.573, 4.975, 22.423], [7.607, 9.643, 17.533], [2.322, 1.476, 22.427], [10.2, 9.586, 14.077], [7.357, 1.526, 20.369], [7.572, 8.476, 22.424], [6.852, 10.459, 19.243], [1.849, 4.986, 20.261], [1.889, 1.297, 20.37], [3.738, 10.226, 21.943], [4.986, 6.724, 23.527], [6.458, 6.725, 22.136], [3.738, 6.728, 21.943], [2.23, 8.436, 20.232], [7.476, 8.708, 20.241], [0.88, 8.476, 23.951], [4.062, 9.002, 16.79], [9.956, 0.238, 18.672], [0.251, 3.688, 19.976], [1.492, 8.375, 14.918], [9.154, 8.483, 15.397], [0.88, 1.474, 23.951], [5.443, 7.362, 18.786], [6.131, 4.974, 23.949], [10.06, 5.503, 19.448], [4.856, 10.394, 19.164], [3.363, 4.998, 16.398], [6.37, 0.795, 15.137], [6.764, 2.734, 16.121], [1.358, 0.267, 13.976], [8.052, 6.747, 19.56], [7.836, 4.465, 14.897], [0.14, 8.556, 12.464], [3.224, 1.637, 16.721], [0.092, 10.403, 16.26], [5.105, 1.326, 13.495], [5.867, 6.841, 16.008], [8.966, 2.315, 15.935], [2.182, 10.172, 18.357], [4.061, 5.328, 12.26], [2.334, 10.148, 16.032], [7.948, 6.527, 15.33], [1.639, 6.527, 15.746], [0.615, 7.394, 17.388], [4.524, 2.881, 19.386], [6.063, 9.302, 15.802], [8.417, 7.065, 17.468], [9.901, 3.665, 14.549]]}, "structure_after_r2SCAN": {"cell_angstrom": [10.5, 10.5, 29.0], "elements": "O Si O Si O O O O O O Si O Si O O O O Si O Si O O O Si O O Si O O O O Si Si Si O O Si O Si O O O O O O O Si Si Si O Si O Si Si O Si O O O O Si O Si Si O O O O O O Si O O Hf O O Hf Hf Hf Hf O Hf O O Hf O Hf Hf Hf Hf O Hf O O O Hf O O Hf Hf O O O O O O O O O O O Hf Hf O O O O O Hf O Hf Hf O Hf Hf O O O Hf O O O O O O O Hf O O O O O O O O O Y O Ce O O O O Y O O O O Y Ce Ce O O Y O Ce", "tags": "0111001110100100101001000110011000001110001100011101000001111011111110112112122221121222211112211221122221221212112122212112111222211211111212111111111111111111111111", "positions_angstrom": [[3.092, 1.121, 7.415], [1.781, 1.353, 12.759], [5.123, 5.968, 9.851], [5.829, 8.879, 12.802], [2.183, 6.984, 5.624], [3.866, 6.94, 7.665], [1.809, 2.464, 9.221], [0.091, 7.18, 10.293], [4.456, 10.053, 10.046], [9.058, 6.115, 8.333], [2.923, 9.924, 10.564], [5.565, 9.463, 7.257], [1.804, 0.98, 8.381], [0.282, 4.626, 9.436], [3.583, 2.873, 5.601], [0.832, 9.074, 6.263], [9.032, 1.646, 10.278], [8.568, 6.41, 6.823], [1.907, 10.229, 9.341], [7.041, 9.083, 7.818], [3.903, 4.361, 7.898], [0.442, 2.086, 12.15], [1.005, 6.893, 7.936], [4.42, 4.039, 6.384], [9.868, 6.897, 5.934], [6.899, 9.085, 9.419], [6.077, 10.289, 10.176], [9.535, 0.22, 5.254], [8.294, 2.97, 7.884], [2.857, 2.22, 13.571], [4.664, 9.597, 13.675], [8.001, 0.454, 5.787], [0.483, 0.132, 5.989], [3.167, 1.306, 5.81], [6.786, 10.088, 5.049], [8.024, 4.979, 6.2], [2.45, 5.121, 12.479], [8.578, 3.202, 12.33], [7.083, 3.726, 11.688], [7.524, 7.674, 7.065], [7.779, 2.079, 5.609], [0.487, 0.898, 7.436], [5.406, 7.647, 11.831], [6.646, 5.282, 11.966], [7.997, 10.326, 7.316], [5.934, 3.531, 6.591], [3.774, 6.914, 6.02], [7.831, 2.315, 9.348], [1.714, 3.977, 9.86], [2.716, 0.614, 11.648], [7.532, 3.424, 6.532], [4.862, 3.192, 14.848], [3.947, 5.738, 8.771], [5.308, 9.598, 5.66], [4.627, 8.132, 5.309], [0.841, 7.464, 6.412], [4.285, 0.281, 5.242], [6.613, 1.181, 9.478], [6.34, 10.122, 11.782], [2.393, 8.497, 11.09], [9.35, 1.763, 11.881], [4.343, 5.45, 5.556], [0.015, 6.19, 9.028], [5.298, 6.081, 11.481], [7.338, 3.66, 10.089], [1.518, 6.429, 12.32], [1.994, 3.922, 11.467], [2.613, 5.361, 9.604], [9.054, 0.575, 12.919], [1.712, 0.873, 5.178], [1.0, 7.727, 11.521], [6.008, 2.666, 12.106], [3.557, 3.367, 21.837], [9.41, 9.054, 17.339], [7.176, 4.995, 20.173], [8.757, 8.613, 23.792], [2.995, 3.365, 15.37], [10.054, 3.362, 23.42], [2.143, 8.615, 22.319], [4.806, 3.363, 23.422], [6.278, 10.363, 22.03], [10.192, 1.982, 17.287], [10.085, 5.778, 15.082], [8.806, 6.862, 21.834], [0.668, 10.173, 19.853], [8.757, 1.615, 23.792], [10.054, 6.862, 23.42], [10.055, 10.362, 23.421], [7.391, 1.613, 22.316], [4.78, 6.043, 17.384], [6.568, 1.836, 17.928], [6.328, 3.278, 19.36], [1.275, 2.921, 18.336], [8.806, 10.361, 21.835], [3.508, 8.616, 23.795], [1.063, 6.866, 19.304], [2.805, 6.911, 18.125], [3.508, 5.119, 23.796], [2.142, 5.116, 22.32], [3.709, 8.753, 18.686], [6.08, 4.567, 17.657], [0.698, 5.113, 23.842], [3.508, 1.616, 23.794], [8.758, 5.114, 23.793], [1.029, 6.865, 22.031], [6.93, 8.384, 13.862], [8.808, 3.363, 21.834], [5.951, 8.612, 23.84], [9.236, 3.076, 18.624], [6.279, 3.362, 22.031], [2.094, 4.734, 14.007], [4.805, 10.362, 23.421], [3.023, 1.752, 18.695], [10.045, 8.436, 19.393], [5.95, 1.612, 23.843], [0.853, 2.972, 15.708], [1.028, 3.363, 22.033], [1.029, 10.365, 22.032], [7.392, 5.113, 22.316], [7.464, 9.731, 17.45], [2.141, 1.614, 22.32], [10.107, 9.677, 14.043], [7.193, 1.648, 20.264], [7.391, 8.613, 22.317], [6.697, 10.587, 19.146], [1.711, 5.104, 20.151], [1.692, 1.448, 20.252], [3.557, 10.364, 21.836], [4.805, 6.862, 23.42], [6.278, 6.862, 22.03], [3.557, 6.866, 21.836], [2.06, 8.572, 20.13], [7.316, 8.838, 20.137], [0.7, 8.613, 23.844], [3.902, 9.073, 16.692], [9.802, 0.355, 18.561], [0.138, 3.791, 19.88], [1.371, 8.47, 14.869], [9.044, 8.566, 15.332], [0.7, 1.612, 23.844], [5.294, 7.493, 18.698], [5.95, 5.112, 23.842], [9.912, 5.614, 19.361], [4.699, 10.514, 19.036], [3.252, 5.093, 16.365], [6.248, 0.884, 15.079], [6.666, 2.837, 16.033], [1.277, 0.327, 13.88], [7.906, 6.877, 19.484], [7.77, 4.566, 14.794], [0.036, 8.624, 12.426], [3.136, 1.732, 16.648], [-0.03, 10.503, 16.151], [5.006, 1.409, 13.432], [5.754, 6.938, 15.932], [8.866, 2.418, 15.828], [2.031, 10.286, 18.26], [4.017, 5.454, 12.247], [2.222, 10.269, 15.956], [7.854, 6.634, 15.275], [1.55, 6.637, 15.726], [0.469, 7.495, 17.32], [4.39, 2.995, 19.265], [5.927, 9.393, 15.758], [8.285, 7.167, 17.367], [9.814, 3.766, 14.47]]}, "run_times": ["melt and quench of 2 cells with the learned potential PET-MAD, 64 runs (166 atoms): 2,122 to 6,489 s each on 4 vCPUs (AMD EPYC, Intel Xeon).", "r²SCAN relaxation, 128 runs (166 atoms): 437 to 18,633 s each on 16 vCPUs (AMD EPYC, Intel Xeon).", "HSE06 single point, 4 runs (166 atoms): 492 to 839 s each on 16 vCPUs (AMD EPYC)."]}